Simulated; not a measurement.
{"property": "migration barrier of a dopant or an impurity", "host": "In2O3", "host_structure": "bixbyite", "guest": "Co", "defect": "interstitial Co", "charge": 3, "unpaired_electrons": 0, "choice_of_charge": "A rough first look in r²SCAN tried the charges +3, +2, +1 and 0, and set aside 0, for which it had no lowest form that held its carriers. This one was taken as the lowest of the rest over part of the gap. It needn't be the stable one at a given Fermi level.", "definition": "The highest point of the lowest path that was found on which the guest can travel without end in at least one direction, counted from the defect's lowest form (a form is a relaxed local minimum), at a fixed charge and spin. As for diffusion in equilibrium, the path needn't pass through that form, though a guest that starts there has to get out of it first. The guest may take a host atom's site while that atom stays beside it (within 3.3 Å for the lowest form, unless the path has a lower one, and about 4.7 Å on the way, or 0.3 Å more in the larger cell). It leaves out the energy to form the defect, and any trapping at others.", "method": "Plane-wave PAW DFT in our DFT code, on the host's r²SCAN lattice, with the supercell fixed and all atoms free. Forms were relaxed from many starts and joined by climbing-image elastic bands, in r²SCAN at 420 eV, in 80 sites with one mean-value k-point. The search then went on from its low forms and hops in 320 sites with one mean-value k-point. In all it took 343 relaxations and 215 bands in r²SCAN. r²SCAN's barrier is from single points on the deciding structures, at 520 eV with 2×2×2 k-points. HSE06's adds to each of those the change from r²SCAN to HSE06 in the 80-site cell, where both relaxed the forms and the bands. HSE06 had no search of its own. The barrier has no spin polarisation. Single points at 420 eV, with the searches' k-points, then tested the lowest form and the highest saddle against r²SCAN's triplet and, if that lay under 2.5 eV above, against a start with opposite spins. Warnings about magnetism can come from those. A charged cell has a uniform background, and no correction, which would nearly cancel in a barrier. There is no zero-point, thermal, spin–orbit or added dispersion term.", "known_errors": "Against measured barriers of interstitials, r²SCAN missed 13 in covalent semiconductors, mostly silicon, by 0.11 eV on average (at worst 0.75 too low); 5 of H, Li and He in TiO₂, SnO₂ and In₂O₃ by 0.42 eV on average (at worst 1.15 too low); and 10 loosely measured ones, most in nitrides, by 0.43 eV on average (at worst 1.15 too low). HSE06 did about as well. None was of a halogen or in HfO₂, ZrO₂ or Al₂O₃, and a measured barrier can include trapping or be along a harder direction. The search can miss a lower form or path. A second one, with other random starts and twice the effort, moved 3 of 97 barriers by over 0.1 eV. VASP, on the same structures, came within 0.02 eV of 18 r²SCAN barriers of closed-shell defects in hosts with a gap, on average, and 0.11 at worst.", "doubts": ["Some of these results are doubtful; see the notes after them."], "migration_barrier_eV": {"r2SCAN": 1.95, "HSE06": 1.81}, "r2SCAN_barrier_is_for_travel": "in all three dimensions", "directions": {"about": "These are r²SCAN's as relaxed, and those by extent count from form A. Directions and planes are in the conventional cell, and stand for their equivalents, which together may span more dimensions than one path does. All but the lowest had a lighter search, and so are upper bounds.", "r2SCAN_barriers_by_extent_of_travel_eV": {"in all three dimensions": 1.95}}, "path": {"about": "Structures and energies here are r²SCAN's as relaxed, before the final single points, and energies count from form A. A letter stands for all of a form's copies by symmetry, and a hop may be taken either way. Up to five of the lowest forms are listed, with those on the path. Other atoms than those named may lie well off their sites.", "forms": {"A": {"r2SCAN_energy_eV": 0.0, "is": "Co between the sites. Nearest to the guest are 6 O at 1.95 to 2.07 Å."}, "B": {"r2SCAN_energy_eV": 0.13, "is": "Co between the sites. Nearest to the guest are 6 O at 1.97 to 1.98 Å."}, "C": {"r2SCAN_energy_eV": 0.79, "is": "Co between the sites. Nearest to the guest are 6 O at 1.89 to 2.09 Å."}, "D": {"r2SCAN_energy_eV": 1.09, "is": "Co between the sites. Nearest to the guest are 5 O at 1.83 to 1.99 Å."}, "E": {"r2SCAN_energy_eV": 1.26, "is": "Co on a site of In, with a displaced In atom 2.6 Å from it. Nearest to the guest are 6 O at 1.90 to 2.11 Å."}, "F": {"r2SCAN_energy_eV": 1.76, "is": "Co between the sites. Nearest to the guest are 5 O at 1.84 to 2.05 Å."}}, "hops": [{"hop": 1, "between": ["A", "F"], "largest_moves": "Co by 1.4 Å", "r2SCAN_energies_along_it_eV": [0.0, 0.35, 1.02, 1.95, 1.89, 1.76], "is_the_highest": true, "its_moments_or_occupations_change_on_the_way": true}, {"hop": 2, "between": ["D", "F"], "largest_moves": "O by 1.0 Å and Co by 0.7 Å", "r2SCAN_energies_along_it_eV": [1.09, 1.21, 1.6, 1.63, 1.78, 1.76]}, {"hop": 3, "between": ["C", "D"], "largest_moves": "Co by 0.5 Å, O by 0.4 Å and O by 0.4 Å", "r2SCAN_energies_along_it_eV": [0.79, 0.85, 1.02, 1.13, 1.09]}], "a_sequence_of_hops_that_repeats": [1, 2, 3, 3, 2, 1], "at_the_highest_saddle": "Nearest to the guest are 4 O at 1.77 to 1.88 Å."}, "other_spins_with_energies_over_this_lowest_form": [{"unpaired_electrons": 2, "lowest_form_eV": {"r2SCAN_in_the_smaller_cell": 0.32}, "top_of_its_path_eV": {"r2SCAN_in_the_smaller_cell": 1.27}}, {"unpaired_electrons": 4, "lowest_form_eV": {"r2SCAN": 0.32, "HSE06": 0.05}, "top_of_its_path_eV": {"r2SCAN": 1.04, "HSE06": 0.83}}], "r2SCAN_as_relaxed_by_sites_in_the_supercell_eV": {"80": 2.25, "320": 1.95, "80, for the larger cell's form and saddle": 1.87}, "structures": {"about": "The cells are the host's r²SCAN ones. The atoms are those within 4.5 Å of the guest, in Å from it, as r²SCAN relaxed them. The saddle needn't lie beside the lowest form.", "space_group": "Ia-3 (206)", "conventional_cell_ang": [[10.157, 0.0, 0.0], [0.0, 10.157, 0.0], [0.0, 0.0, 10.157]], "supercell_ang": [[-10.157, 10.157, 10.157], [10.157, -10.157, 10.157], [10.157, 10.157, -10.157]], "lowest_form": ["Co 0.00 0.00 0.00", "O 0.09 0.04 1.95", "O 0.04 -1.95 -0.09", "O -1.95 0.09 -0.04", "O 0.07 2.06 0.22", "O -0.22 0.07 -2.06", "O 2.06 -0.22 -0.07", "In -1.52 -1.52 1.52", "In 1.77 1.42 1.38", "In -1.39 1.77 -1.42", "In 1.42 -1.38 -1.77", "O 2.86 2.50 -0.15", "O 0.15 2.86 -2.50", "O 2.50 0.15 -2.86", "O -2.72 -0.27 2.67", "O -0.27 -2.67 2.72", "O -2.67 -2.72 0.27", "In 1.30 -1.27 3.42", "In -3.42 1.30 1.27", "In -1.27 -3.42 -1.30", "O 2.85 0.12 2.69", "O -2.69 2.85 -0.12", "O 0.12 -2.69 -2.85", "In 1.32 3.81 -0.98", "In 3.81 0.98 -1.33", "In 0.98 1.32 -3.81", "In -1.30 0.96 3.84", "In -3.84 -1.30 -0.96", "In 0.96 -3.84 1.30", "In -1.26 3.81 1.25", "In 3.81 -1.25 1.26", "In -1.25 -1.26 -3.81", "O -2.19 2.47 2.65", "O 2.47 -2.65 2.19", "O -2.65 -2.19 -2.47"], "highest_saddle": ["Co 0.00 0.00 0.00", "O 0.39 -1.62 -0.60", "O 0.54 1.71 -0.32", "O 0.85 0.14 1.62", "O -1.63 0.02 -0.94", "In -1.12 -2.07 1.09", "In -0.73 1.59 -2.16", "In 2.47 1.20 0.64", "O -2.04 -0.44 1.95", "In -2.85 1.20 0.55", "O 0.34 0.03 -3.14", "O 3.07 -0.41 -0.74", "In 1.92 -1.26 -2.30", "In -0.63 0.84 3.18", "O -1.60 2.31 1.98", "O -2.03 2.76 -0.80", "O 0.45 -2.82 2.14", "O -2.11 -2.92 -0.46", "In 2.00 -1.35 2.83", "In -0.67 3.70 0.60", "In -3.23 -1.39 -1.65", "In -0.68 -3.53 -1.98", "O 3.57 -0.03 2.04", "O 0.80 2.79 -3.12", "O 3.43 2.41 -0.86", "O -4.34 0.03 -0.39", "O 0.80 -0.40 4.30", "O 0.74 -2.74 -3.36", "O -2.06 -2.32 -3.16", "In 1.70 -4.05 0.79", "O 3.14 -2.77 1.57"]}, "notes_on_the_results": {"doubts": ["At the highest saddle the closed shell isn't the lowest electronic state. With opposite spins free to part, and no net moment, a single point is lower in r²SCAN by 0.83 eV; in HSE06, on r²SCAN's structure in the smaller cell, by 0.41 eV; in HSE06, at its own highest saddle in the smaller cell, by 0.42 eV. In r²SCAN a state with two unpaired electrons is 1.17 eV lower than the closed shell. The barrier as calculated is the closed shell's, and so may be too high, though another hop, which wasn't tested, could limit its fall.", "If the spin changes on the way, to 2 unpaired electrons, the barrier in r²SCAN in the smaller cell could be as low as 1.27 eV. The crossing between the spins wasn't calculated.", "If the spin changes on the way, to 4 unpaired electrons, the barrier in r²SCAN could be as low as 1.04 eV. The crossing between the spins wasn't calculated.", "If the spin changes on the way, to 4 unpaired electrons, the barrier in HSE06 could be as low as 0.83 eV. The crossing between the spins wasn't calculated."]}, "warnings_in_any_run_including_those_set_aside": {"cutoff_below_recommended": "The cutoff of 420 eV is below the recommended 500 eV.", "changed_orbitals": "An atom's p, d or f electrons moved to other orbitals or atoms between two SCF runs.", "neb_electronic_states": "The barrier may be based on energies from two different electronic states.", "neb_end_point": "The last end point is at least 0.452 eV higher than another geometry on the same side of the energy maximum, so the barrier from this end point is underestimated.", "changed_spin": "The magnetic moment of an atom or the cell changed by 0.6 Bohr magnetons between two SCF runs.", "barrier_in_doubt": "The path is highest at an end point, so it has no barrier, to the accuracy of force_tolerance.", "lost_moment": "An atom or the cell lost its initial magnetic moment."}, "run_times": ["a first look at one charge, with several r²SCAN relaxations side by side, in our DFT code (81 atoms): 560 s on 16 vCPUs (AMD EPYC).", "a stretch of the search, which is many r²SCAN relaxations and elastic bands, in our DFT code, 10 runs (81 atoms): 2,829 to 6,642 s each on 16 vCPUs (AMD EPYC).", "r²SCAN single point, in our DFT code, 12 runs (81 atoms): 13 to 32 s each on 16 vCPUs (AMD EPYC).", "a stretch of the search, which is many r²SCAN relaxations and elastic bands, in our DFT code, 6 runs (321 atoms): 1,840 to 7,475 s each on 32 vCPUs (AMD EPYC, Intel Xeon).", "r²SCAN single point, at the higher cutoff and on the finer mesh, in our DFT code, 4 runs (321 atoms): 554 to 733 s each on 16 vCPUs (AMD EPYC).", "relaxations in r²SCAN and then in HSE06, in our DFT code, 5 runs (81 atoms): 84 to 265 s each on 16 vCPUs (AMD EPYC).", "elastic bands in r²SCAN and then in HSE06, with their ends' relaxations, in our DFT code, 3 runs (81 atoms): 510 to 1,962 s each on 16 vCPUs (AMD EPYC).", "HSE06 single point, in our DFT code, 2 runs (81 atoms): 81 to 138 s each on 16 vCPUs (AMD EPYC).", "r²SCAN single points that test a closed shell against spin-polarised states, in our DFT code (321 atoms): 1,270 s on 32 vCPUs (AMD EPYC).", "r²SCAN and HSE06 single points that test a closed shell against spin-polarised states, in our DFT code, 2 runs (81 atoms): 454 to 835 s each on 16 vCPUs (AMD EPYC).", "r²SCAN single point, at the higher cutoff and on the finer mesh, in our DFT code, 4 runs (321 atoms): 739 to 999 s each on 32 vCPUs (AMD EPYC)."]}